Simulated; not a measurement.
{"formula": "Sr3Zn2In", "space_group": "P4/mmm", "property": "optical response and colour of a metal", "method": {"name": "r²SCAN", "program": "dft", "known_error": "In our tests on 21 metals, its reflectance near 633 nm missed the measured one by 4 percentage points in the median, but by 19 to 28 in copper, TiN and AuAl₂, and in an earlier test by 38 in VN."}, "notes": ["The spectrum is that of independent particles, without local fields or spin–orbit coupling. The free electrons' damping isn't calculated, but taken as 0.1 eV. The transitions between bands are smeared by 0.1 eV, and their lifetimes, which would smooth peaks and dips, are left out.", "A reflectance is a flat surface's at normal incidence, and the colour is that of its mirror reflection in daylight. They and ε are means over polarisations. The film is free-standing and has that mean ε, and the sunlight is AM1.5G. The sphere is far smaller than the wavelength, and a value for a range is a mean over photon energy.", "The lowest plasmon is taken as the first energy at which ε₁ rises through zero with an ε₂ under 2, or under 5 if that zero is sharp. The strongest peak of energy loss can lie far higher. Over 8 eV ε₁ often grazes zero, so the plasmon can be many eV wide, and another zero could have counted. Its energy hasn't been tested against measurement."], "values": {"unscreened_plasma_energy_of_free_electrons_eV": 4.75, "least_unscreened_plasma_energy_over_polarisations_eV": 4.24, "polarisation_of_plasmon_and_onset": "across c", "lowest_plasmon_eV": 9.97, "interband_onset_eV": null, "reflectance_percent": {"450 nm": 63, "550 nm": 63, "633 nm": 61, "650 nm": 61}, "permittivity_at_633_nm": {"ε1": -7.6, "ε2": 13}, "interband_ε2": {"0.5 eV": 65, "0.75 eV": 36, "1 eV": 18, "1.25 eV": 13, "1.5 eV": 13, "2 eV": 12, "3 eV": 4.1, "5 eV": 4.7}, "plasmonic_quality_−ε1/ε2_at_633_nm": 0.6, "colour_CIELAB": {"L*": 83, "a*": -1, "b*": 1, "C*": 1}, "sunlight_absorbed_by_an_opaque_piece_percent": 33, "daylight_through_a_10_nm_film_percent": 37, "width_of_hyperbolic_range_eV": 0.0, "absorption_of_a_small_sphere_in_water_um2_per_um3": {"400 to 700 nm": 34, "700 to 1350 nm": 7.3}, "mean_interband_ε2_from_800_to_2500_nm": 25}, "structure": {"cell": {"a": 3.93, "c": 11.936}, "sites": [["Sr", "1a", 0, 0, 0], ["Sr", "2g", 0, 0, 0.3226], ["Zn", "2h", 0.5, 0.5, 0.1639], ["In", "1d", 0.5, 0.5, 0.5]], "relaxed_in": "r²SCAN", "starting_structure": "a calculated one from the Alexandria database"}, "ground_state": {"method": "r²SCAN", "program": "dft", "energy_above_hull_meV_per_atom": 48, "magnetic_order": "none"}, "notes_on_the_results": {"notes": ["The free electrons' plasma energy is 4.75 eV (5.0 across c and 4.2 along c). The plasmon is given for light polarised across c, where the crystal conducts best. With the transitions between bands, the lowest plasmon lies at 9.97 eV, where that polarisation's ε₁ rises through zero and ε₂, with the free electrons' part, is 0.52.", "Up to 8 eV, the mean ε₂ of the transitions between bands has a local peak of 4.8 at 4.9 eV. For light polarised across c, the ε₂ of the transitions between bands is already over 1 at 0.3 eV, the lowest energy that is looked at, so no onset is given. A clear window, in which it stays under 1 just above the plasmon, is looked for only where the plasmon lies under 5 eV.", "Between 0.5 and 5 eV, a small sphere of it in water absorbs with its most prominent peak at 3.36 eV, where its cross-section for each volume is 90 μm² per μm³ and ε is −2.6 + 3.4i. The sphere's plasmon needs ε₁ near −3.5 and a small ε₂."]}, "run_times": {"this_property": ["r²SCAN single point with independent-particle optics (6 atoms, 324 k-points, 162-point k-mesh for the optics, 102 bands, k·p interpolation between the k-points): 55 s on 4 vCPUs (AMD EPYC)."]}}